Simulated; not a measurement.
{"formula": "Mg5CuAu6", "space_group": "Immm", "property": "Mössbauer parameters", "of": {"nucleus": "197Au"}, "method": {"name": "r²SCAN", "program": "dft", "known_error": "Those of linear gold(I) were 11 to 38% too small, and those of square-planar gold(III) up to 1.9 mm/s off, most of all where the measured one is near zero."}, "notes": ["Spin–orbit coupling is left out, which can move the gradients at and beside Au. In our tests it moved some heavy elements' by next to nothing, and Bi's in Bi₂Se₃ by over half.", "The line was fitted to shifts from −1.47 to +2.45 mm/s, so one outside that range may be further off."], "caution": "Some of these results are doubtful; see the notes after them.", "structure": {"cell": {"a": 4.576, "b": 6.473, "c": 13.708}, "sites": [["Mg", "2a", 0, 0, 0], ["Mg", "4i", 0, 0, 0.329], ["Mg", "4j", 0.5, 0, 0.1659], ["Cu", "2d", 0.5, 0, 0.5], ["Au", "4h", 0, 0.2381, 0.5], ["Au", "8l", 0, 0.2571, 0.1613]], "relaxed_in": "r²SCAN", "starting_structure": "a calculated one from the Alexandria database"}, "values": {"sites": {"Au1": {"isomer_shift_mm_per_s": null, "quadrupole_splitting_mm_per_s": -0.69, "Vzz_1e21_V_per_m2": -6.27, "asymmetry": 0.45, "Vzz_axis": "along a"}, "Au2": {"isomer_shift_mm_per_s": null, "quadrupole_splitting_mm_per_s": -0.6, "Vzz_1e21_V_per_m2": -5.51, "asymmetry": 0.41, "Vzz_axis": "at 13° to its shortest bond (to Cu)"}}}, "ground_state": {"method": "r²SCAN", "program": "dft", "energy_above_hull_meV_per_atom": 12, "magnetic_order": "none"}, "notes_on_the_results": {"notes": ["The parameters are for atoms at rest. Velocities are for the γ ray of 77.3 keV. The splitting has the sign of eQVzz, for the ground level's tabulated quadrupole moment Q of +547 mb (Stone, IAEA, INDC(NDS)-0833, 2021). A site's number counts its element's sites in the structure's order.", "At Au1 the isomer shift comes out as +3.49 mm/s.", "At Au1, a coarser mesh of k-points changes the quadrupole splitting by 0.05 mm/s.", "At Au2 the isomer shift comes out as +4.06 mm/s.", "At Au2, a coarser mesh of k-points changes the quadrupole splitting by 0.09 mm/s.", "By Löwdin's projections in the DFT code, Au1's d orbitals hold 9.82 electrons, and dxy + dx²−y² − (dxz + dyz)/2 − dz² is 0.00, with z along the axis of Vzz; Au2's d orbitals hold 9.83 electrons, and dxy + dx²−y² − (dxz + dyz)/2 − dz² is 0.00, with z along the axis of Vzz. These counts move charge from anions to cations, so they compare only between sites with like neighbours, and to about 0.03 electron. A positive imbalance makes Vzz more positive, but uneven p orbitals, which aren't counted, often outweigh it.", "The isomer shift is against a source in Pt, from the density at the nucleus by a straight line that is fitted to the measured shifts of 12 sites. It misses those by nearly a fifth of their range, so the shift isn't given as a value."]}, "run_times": {"this_property": ["r²SCAN single point with electric field gradients (12 atoms, 960 k-points): 1.9 min on 4 vCPUs (Intel Xeon).", "r²SCAN single point with electric field gradients on a coarser k-mesh as a check (12 atoms, 480 k-points): 90 s on 4 vCPUs (Intel Xeon).", "r²SCAN single point (12 atoms, 480 k-points): 18 s on 16 vCPUs (AMD EPYC).", "Together these used 19 vCPU-minutes."]}}